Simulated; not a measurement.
{"formula": "MgPdAu", "space_group": "Cm", "property": "optical response and colour of a metal", "method": {"name": "r²SCAN", "program": "dft", "known_error": "In our tests on 21 metals, its reflectance near 633 nm missed the measured one by 4 percentage points in the median, but by 19 to 28 in copper, TiN and AuAl₂, and in an earlier test by 38 in VN."}, "notes": ["The spectrum is that of independent particles, without local fields or spin–orbit coupling. The free electrons' damping isn't calculated, but taken as 0.1 eV. The transitions between bands are smeared by 0.1 eV, and their lifetimes, which would smooth peaks and dips, are left out.", "A reflectance is a flat surface's at normal incidence, and the colour is that of its mirror reflection in daylight. They and ε are means over polarisations. The film is free-standing and has that mean ε, and the sunlight is AM1.5G. The sphere is far smaller than the wavelength, and a value for a range is a mean over photon energy.", "r²SCAN puts the filled d bands of Au too high, so any transitions from them begin too low, in a true metal by some tenths of an eV.", "The lowest plasmon is taken as the first energy at which ε₁ rises through zero with an ε₂ under 2, or under 5 if that zero is sharp."], "structure": {"cell": {"a": 8.778, "b": 4.089, "c": 5.621, "beta": 104.65}, "sites": [["Mg", "2a", 0, 0, 0], ["Mg", "2a", 0.3107, 0, 0.6356], ["Pd", "2a", 0.3282, 0, 0.1324], ["Pd", "2a", 0.6549, 0, 0.8137], ["Au", "2a", 0.6566, 0, 0.3095], ["Au", "2a", 0.984, 0, 0.4967]], "relaxed_in": "r²SCAN", "starting_structure": "a calculated one from the Open Quantum Materials Database"}, "values": {"unscreened_plasma_energy_of_free_electrons_eV": 6.22, "least_unscreened_plasma_energy_over_polarisations_eV": 4.72, "polarisation_of_plasmon_and_onset": "in the direction in which the crystal conducts best", "lowest_plasmon_eV": null, "interband_onset_eV": null, "reflectance_percent": {"450 nm": 52, "550 nm": 59, "633 nm": 62, "650 nm": 63}, "permittivity_at_633_nm": {"ε1": -7.3, "ε2": 14}, "interband_ε2": {"0.5 eV": 42, "0.75 eV": 40, "1 eV": 30, "1.25 eV": 21, "1.5 eV": 16, "2 eV": 13, "3 eV": 9.1, "5 eV": 4.7}, "plasmonic_quality_−ε1/ε2_at_633_nm": 0.52, "colour_CIELAB": {"L*": 81, "a*": 0, "b*": 6, "C*": 6}, "sunlight_absorbed_by_an_opaque_piece_percent": 33, "daylight_through_a_10_nm_film_percent": 32, "width_of_hyperbolic_range_eV": 0.0, "absorption_of_a_small_sphere_in_water_um2_per_um3": {"400 to 700 nm": 23, "700 to 1350 nm": 4.6}, "mean_interband_ε2_from_800_to_2500_nm": 29}, "ground_state": {"method": "r²SCAN", "program": "dft", "energy_above_hull_meV_per_atom": 13, "magnetic_order": "none"}, "notes_on_the_results": {"notes": ["The free electrons' plasma energy is 6.22 eV (7.6 at 10° from a, 6.0 along b and 4.7 at 25° from c). The plasmon is given for light polarised in the direction in which the crystal conducts best. That polarisation's ε₁ first rises through zero at 8.15 eV, but with an ε₂ of 2.4 that is too damped to count as a plasmon. With such a loss a zero counts only if its width is under a fifth of its energy, and this one's width is more than that energy. That polarisation has no plasmon up to 24 eV.", "For light polarised in the direction in which the crystal conducts best, the ε₂ of the transitions between bands is already over 1 at 0.3 eV, the lowest energy that is looked at, so no onset is given.", "At 633 nm, by axis, ε is −11 + 10i at 22° from a, −5.7 + 14i along b and −5.2 + 18i at 36° from c. Depending on the polarisation, the reflectance runs from 58 to 69%, a contrast of 12 points by the unrounded values.", "The absorption of a small sphere of it in water has no strong, clear peak between 0.5 and 5 eV, but rises to 98 μm² per μm³ by 5 eV. The sphere's plasmon needs ε₁ near −3.5 and a small ε₂.", "From 7.49 eV to 8 eV, the highest that is looked at, ε₁ is negative for one polarisation and positive for another. But to count as hyperbolic it has to be larger in size than ε₂ in both, and no such range is 0.05 eV wide. Within that stretch it comes nearest at 7.71 eV, where ε is −0.16 + 2.6i at 18° from a and 0.17 + 2.6i along b."]}, "run_times": {"this_property": ["r²SCAN single point with independent-particle optics (6 atoms, 648 k-points, 324-point k-mesh for the optics, 88 bands, k·p interpolation between the k-points): 80 s on 4 vCPUs (AMD EPYC)."]}}